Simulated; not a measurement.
{"formula": "Y4MnOS6", "space_group": "P6_3mc", "property": "piezoelectric response", "method": {"name": "r²SCAN, from the Berry phases and stresses of strained cells, the Born charges and the vibrations at Γ, at 0 K, with those charges from Berry phases, and with the electronic permittivity in HSE06, in its magnetic order", "program": "dft", "known_error": "In our tests of r²SCAN on three crystals like wurtzite, d₃₃ was 2 to 20% from the measured one, and a soft crystal's coefficients, or those whose electrons' and atoms' parts largely cancel, can be much further off; none of those tests was on a magnet."}, "notes": ["Perturbation theory here doesn't take r²SCAN with spin, so the electronic permittivity, on which k² and g rest in part, is HSE06's. In our tests HSE06's electronic permittivity was 5% below the measured one in MnO, and 7 to 25% below PBEsol+U's in four oxides.", "The coefficients are the independent ones of one domain, in Voigt's notation, with x along a and y in the plane of a and b. e is for a held strain, and d for a free crystal. Both change sign in the inverted crystal.", "The remaining notes are on the crystal's structure and ground state.", "r²SCAN can choose the wrong magnetic order, or give one to a crystal that really has none."], "caution": "Some of these results are doubtful; see the notes after them.", "values": {"largest_longitudinal_e_C_per_m2": 0.58, "largest_longitudinal_d_pC_per_N": 8.8, "largest_shear_d_pC_per_N": 22.2, "size_of_hydrostatic_d_pC_per_N": 1.2, "largest_longitudinal_g_mV_m_per_N": 45.7, "largest_thickness_coupling_k2_percent": 1.5, "largest_shear_thickness_coupling_k2_percent": 7.1, "largest_clamped_film_e31f_C_per_m2": 0.81, "largest_harvesting_figure_GPa": 3.4, "e_C_per_m2": {"e15": -0.66, "e31": -0.05, "e33": -0.23}, "d_pC_per_N": {"d15": -22.2, "d31": 0.1, "d33": -1.5}, "elastic_constants_GPa": {"C11": 130, "C12": 61.9, "C13": 52.4, "C33": 168, "C44": 29.8}}, "structure": {"cell": {"a": 9.089, "c": 6.547}, "sites": [["Y", "2b", "1/3", "2/3", 0], ["Y", "6c", 0.2001, 0.7999, 0.4685], ["Mn", "2a", 0, 0, 0.2978], ["O", "2b", "1/3", "2/3", 0.3418], ["S", "6c", 0.1274, 0.8726, 0.0728], ["S", "6c", 0.4663, 0.5337, 0.745]], "relaxed_in": "r²SCAN", "starting_structure": "a guess, made by putting other elements into another crystal's structure, and relaxing or resizing it with learned potentials"}, "ground_state": {"method": "r²SCAN", "program": "dft", "energy_above_hull_meV_per_atom": 53, "magnetic_order": "antiferromagnetic"}, "notes_on_the_results": {"notes": ["The longitudinal e is largest in size along any direction 51° from c, at −0.58 C/m². Of that, 0.00 comes from the electrons with the atoms held, and −0.58 from the atoms' shifts, to which the vibration at 78 cm⁻¹ (76% Y and 22% S, by kinetic energy) gives −0.40.", "A plate's most nearly longitudinal thickness vibration has a coupling k² of up to 1.5%, with the plate's normal along any direction 52° from c. Along it, the static permittivity with the cell held is 20.6, and the stiffness against stretching is 127 GPa. A shear thickness vibration's k² is up to 7.1%, with the normal along any direction normal to c. Its motion is along (x, y, z) = (0.00, 0.00, 1.00) if the normal lies along x, with an e of 0.66 C/m² in size and a stiffness at zero field of 29.8 GPa. The static permittivity along that normal is 21.6.", "In a film that its substrate holds in the plane, the transverse coefficient e₃₁,f, which is the charge on its faces for a stretch in the plane, is up to 0.81 C/m² in size, with the film's normal along any direction 62° from c. With that normal, e₃₁,f is +0.81 C/m² for a stretch along (x, y, z) = (−0.48, 0.00, 0.88) if the normal lies between x and z, against +0.20 for one across that. Of the +0.81, +0.06 comes from the electrons with the atoms held, and +0.75 from the atoms' shifts, to which the vibration at 78 cm⁻¹ (76% Y and 22% S, by kinetic energy) gives +0.70. The harvesting figure e₃₁,f²/ε is up to 3.4 GPa, with the normal along any direction 61° from c, where the film's relative permittivity is 21.5.", "In size, the largest longitudinal d is 8.8 pC/N, along any direction 53° from c. The largest voltage coefficient g of a plate with electrodes on its faces, which is d over the free crystal's permittivity, both along its normal, is 45.7 mV m/N, along any direction 51° from c. The largest shear coefficient of any cut is 22.2 pC/N in size, with the field along any direction normal to c, and the shear in a plane that contains the field. The hydrostatic coefficient, which is the polarisation that an equal pressure on all sides gives, is 1.2 pC/N in size. For a field along the polar axis, in whichever sense gives the larger result, the least of the three principal strain coefficients is −0.1 pC/N. That is no further from zero than its error of 0.8 pC/N, so its sign isn't settled.", "The lowest vibration at Γ, at 20 cm⁻¹, is too near zero to tell whether the crystal would distort.", "For comparison, the crystal was relaxed again and calculated wholly in PBEsol, with a U of 3.9 eV on Mn. Its volume there is 3.2% smaller. Its gap on the k-mesh is then 2.32 eV. That gives a largest longitudinal e of 0.41 C/m² and d of 5.2 pC/N. That relaxation, and any run in PBEsol with phonons or Berry phases, count in this record's times, but not in its values.", "The remaining notes are on the crystal's structure and ground state.", "Without a U, the gap in r²SCAN of a compound with moments on an open d shell can be several times too narrow."]}, "run_times": {"this_property": ["r²SCAN finite-difference Γ-point phonons with their ground state (24 atoms, 36 k-points, spin-polarised): 13 min on 16 vCPUs (Intel Xeon).", "r²SCAN single point with Berry-phase polarisation, 21 runs (24 atoms, spin-polarised): from 14 s to 90 s (both of those: 80 k-points) on 16 vCPUs, summing to 15 min.", "r²SCAN single point with Berry-phase polarisation, 3 runs (24 atoms, 36 k-points, spin-polarised): 54 s each on 4 vCPUs (Intel Xeon), summing to 2.7 min.", "HSE06 single point (24 atoms, 12 k-points, spin-polarised): 1.8 min on 16 vCPUs (Intel Xeon).", "HSE06 DFPT permittivity and Born charges with their ground state (24 atoms, 12 k-points, further k-points of its own for the field's response, spin-polarised): 8.1 min on 32 vCPUs (Intel Xeon).", "PBEsol+U single point (24 atoms, 36 k-points, spin-polarised): 22 s on 4 vCPUs (AMD EPYC).", "PBEsol+U single point (24 atoms, 150 k-points, spin-polarised): 25 s on 16 vCPUs (AMD EPYC).", "PBEsol+U relaxation (24 atoms, 36 k-points, spin-polarised, 6 steps): 20 s on 16 vCPUs (AMD EPYC).", "PBEsol+U single point with band energies, 2 runs (24 atoms, 150 k-points, spin-polarised): 49 s (bands at 58 k-points) and 55 s (bands at 73 k-points) on 16 vCPUs (AMD EPYC).", "PBEsol+U DFPT Γ-point phonons, permittivity and Born charges with their ground state (24 atoms, 36 k-points, further k-points of its own for the field's response, spin-polarised): 3.2 min on 16 vCPUs (Intel Xeon).", "PBEsol+U single point with Berry-phase polarisation, 5 runs (24 atoms, 36 k-points, spin-polarised): 26 to 54 s each on 4 vCPUs (Intel Xeon), summing to 2.9 min.", "Together these used 14 vCPU-hours."]}}